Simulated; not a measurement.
{"formula": "Mn3(P2O7)2", "space_group": "P-1", "property": "band gap and magnetic moments under pressure", "method": {"name": "r²SCAN+U (U = 1.7 eV on Mn), from cells of slightly less and more volume with the shape and atoms relaxed, at 0 K", "program": "dft", "known_error": "In our tests of r²SCAN on nine mostly stiff crystals without moments, the gap's dE/d ln V was on average 1.0 eV from the measured one and its dE/dP 7 meV per GPa, though a soft crystal's error per GPa can be many times that, and those tests say nothing of a magnet's slopes."}, "notes": ["The remaining notes are on the crystal's structure and ground state.", "In our tests on oxides, the gap in r²SCAN with a U missed measured ones by 0.5 eV on average, and was about as often too wide as too narrow.", "r²SCAN+U can choose the wrong magnetic order, or give one to a crystal that really has none."], "caution": "Some of these results are doubtful; see the notes after them.", "structure": {"cell": {"a": 5.995, "b": 6.58, "c": 7.564, "alpha": 79.73, "beta": 73.62, "gamma": 74.79}, "sites": [["Mn", "1a", 0, 0, 0], ["Mn", "2i", 0.2467, 0.4675, 0.3378], ["P", "2i", 0.212, 0.6982, 0.6875], ["P", "2i", 0.3661, 0.3031, 0.9309], ["O", "2i", 0.061, 0.9019, 0.7644], ["O", "2i", 0.0811, 0.6141, 0.5734], ["O", "2i", 0.2161, 0.5353, 0.8713], ["O", "2i", 0.2458, 0.1468, 0.8872], ["O", "2i", 0.3367, 0.2964, 0.1358], ["O", "2i", 0.3771, 0.7165, 0.18], ["O", "2i", 0.46, 0.7008, 0.5747]], "relaxed_in": "r²SCAN+U (U = 1.7 eV on Mn)", "starting_structure": "a calculated one from the Materials Project"}, "values": {"gap_slope_with_pressure_meV_per_GPa": -31.7, "gap_slope_with_log_volume_eV": 0.45, "least_direct_gap_slope_with_log_volume_eV": 0.34, "log_moment_slope_with_log_volume": 0.0, "hydrostatic_bulk_modulus_GPa": 14.1}, "ground_state": {"method": "r²SCAN+U", "program": "dft", "energy_above_hull_meV_per_atom": 60, "band_gap_eV": 0.08, "magnetic_order": "ferromagnetic", "kind_of_order_is_decided_in_this_method": false}, "notes_on_the_results": {"notes": ["With 1% less and more volume (steps of 0.01 in ln V), and the shape and atoms relaxed, in the same magnetic order, the pressure changes by +0.15 and −0.13 GPa, which is a bulk modulus of 14.1 GPa. Each 1% of volume changes a by 0.27%, b by 0.23% and c by 0.35%, and the angles too.", "The r²SCAN+U gap changes by −4 meV when squeezed and by +5 meV when stretched, so dE/d ln V is 0.45 eV and dE/dP is −31.7 meV per GPa.", "The least direct gap changes by −3 meV when squeezed and by +3 meV when stretched, so its dE/d ln V is 0.34 eV and its dE/dP is −24.1 meV per GPa.", "The integral of the spin density's size, which is 0.65 μB per atom, changes by 0.00% when squeezed and by 0.00% when stretched, so d ln m/d ln V is 0.00. The net moment doesn't change.", "A slope of under 1 eV in the volume is within the method's error, so even its sign is unsure.", "The remaining notes are on the crystal's structure and ground state.", "Another structure of this formula, one from the Materials Project in space group P2_1/c, lies 36 meV per atom below the crystal.", "The magnetic order is undecided, since the lowest states are too close to rank with confidence.", "The gap depends on the order: in r²SCAN+U and on the same k-points, another state, with opposed spins and no net moment, has a gap of 0.27 eV."]}, "run_times": {"this_property": ["r²SCAN+U relaxation in a fixed cell, 11 runs (21 atoms, 336 k-points, spin-polarised): from 85 s (2 steps) to 7.2 min (8 steps) on 16 vCPUs, summing to 36 min.", "r²SCAN+U single point with band energies, 3 runs (21 atoms, 336 k-points, spin-polarised): from 87 s (bands at 445 k-points) to 97 s (bands at 434 k-points) on 16 vCPUs (AMD EPYC), summing to 4.7 min.", "Together these used 11 vCPU-hours."]}}